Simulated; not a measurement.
{"formula": "Pd12Cu6Al", "space_group": "R-3", "property": "electric field gradients and quadrupole couplings", "method": {"name": "r²SCAN", "program": "our DFT code", "known_error": "In our tests on 74 crystals, 83 quadrupole couplings of various elements lay typically 10% from the measured ones, and within 25% four times in five, though small ones can be far off."}, "notes": ["The gradients are for atoms at rest. Vzz is the tensor's principal value of largest size. A coupling is the size of eQVzz/h, for the isotope's tabulated quadrupole moment Q (Stone, IAEA, INDC(NDS)-0833, 2021). A site's number counts its element's sites in the structure's order."], "caution": "Some of these results are doubtful; see the notes after them.", "values": {"sites": {"Pd1": {"Vzz_1e21_V_per_m2": -2.19, "asymmetry": 0.46, "isotope": "105Pd", "quadrupole_coupling_size_MHz": 35.0, "highest_NQR_line_MHz": 10.1}, "Pd2": {"Vzz_1e21_V_per_m2": -1.48, "asymmetry": 0.68, "isotope": "105Pd", "quadrupole_coupling_size_MHz": 23.7, "highest_NQR_line_MHz": 6.61}, "Cu": {"Vzz_1e21_V_per_m2": 0.67, "asymmetry": 0.98, "isotope": "63Cu", "quadrupole_coupling_size_MHz": 3.58, "highest_NQR_line_MHz": 2.06}, "Al": {"Vzz_1e21_V_per_m2": -0.04}}}, "structure": {"cell": {"a": 11.736, "c": 6.618}, "sites": [["Pd", "18f", 0.0147, 0.1411, 0.6667], ["Pd", "18f", 0.0684, 0.5606, 0.6707], ["Cu", "18f", 0.0347, 0.2812, 0.3312], ["Al", "3a", 0, 0, 0]], "relaxed_in": "r²SCAN", "starting_structure": "a calculated one from the Alexandria database"}, "ground_state": {"method": "r²SCAN", "program": "our DFT code", "energy_above_hull_meV_per_atom": 33, "magnetic_order": "none"}, "notes_on_the_results": {"notes": ["By Löwdin's projections, Cu's d orbitals hold 9.78 electrons, and dxy + dx²−y² − (dxz + dyz)/2 − dz² is 0.00, with z along the axis of Vzz. These counts move charge from anions to cations, so they compare only between sites with like neighbours, and to about 0.03 electron. A positive imbalance makes Vzz more positive, but uneven p orbitals, which aren't counted, often outweigh it.", "The gradient at Pd1 and Pd2 is what is left of large parts that cancel. In our repeats of gradients over 0.3 × 10²¹ V/m² that passed our other checks, our DFT code's and VASP's sizes differed by over a quarter at 3 of 36 sites of Pd and 12 of 55 of Pt.", "At Pd1, Pd2 and Al, a coarser mesh of k-points may change the gradient by up to a quarter, or by 0.04 × 10²¹ V/m² where it is small.", "At Al the asymmetry comes out as 0.00, and 27Al's coupling and highest NQR line as 0.134 and 0.04 MHz. Only Vzz is given as a value, and it shows only that the gradient is near zero, since in a metal so small a one may be mostly the k-mesh's noise.", "Where the asymmetry is near 1, Vzz's sign and axis say little."]}, "run_times": {"this_property": ["Our DFT code, r²SCAN single point with electric field gradients, 2 runs (19 atoms): 30 s (392 k-points) and 72 s (864 k-points) on 16 vCPUs (Intel Xeon).", "Our DFT code, r²SCAN single point (19 atoms, 392 k-points): 45 s on 16 vCPUs (Intel Xeon).", "Together these used 39 vCPU-minutes."]}}